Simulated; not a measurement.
{"formula": "CuInF6", "space_group": "R-3", "property": "orbital make-up of the electronic states", "method": {"name": "r²SCAN, with Löwdin's projections of the states", "program": "our DFT code", "known_error": "In our tests on 61 crystals, our DFT code and VASP agreed within 0.05 eV on a centre and 1 point on a share nine times in ten, but another choice of orbitals often changes a share by 10 to 60% of itself, and typically moves a centre by 0.1 eV, or by 0.3 for an early metal's d and 0.7 for a metal's p."}, "notes": ["Our DFT code projects the states on free atoms' orbitals, made orthogonal by Löwdin's method, and our own script averages over energy, so counts and shares are approximate.", "A shell's centre is the mean energy of the middle 80% of its filled states, over all its element's atoms, and its marks are the means around their 10% and 90% points. Its count includes its share of the bonds, so a formally empty shell has one too.", "What a shell has below the lowest energy that is counted, as in the 2s bands of N, O and F, is left out, so its count can be short.", "Energies are from the valence-band top, and states are counted down to −12 eV, or −17 for In 5s. A shell may have gaps between its marks, so its centre is a mean and needn't be a level. Weight in a distant band can pull a mark far out, and the centre too.", "The shares of the highest filled and the lowest empty state are means over any states that are degenerate with them. Those within 0.3 eV can differ, since a flatter band nearby can outweigh that state.", "The rest of the states lies in shells that aren't named, such as most elements' outer s, or in no orbital, as between the atoms. Most metals' empty p shells aren't projected on, so their neighbours' counts and shares take in part of that weight.", "These states are calculated without spin–orbit coupling, which would split In 5p.", "The remaining notes are on the crystal's structure and ground state.", "r²SCAN can choose the wrong magnetic order, or give one to a crystal that really has none."], "caution": "The crystal's structure or ground state is in some doubt; see the notes after the results.", "values": {"filled_shells": {"Cu 3d": {"electrons_per_atom": 8.6, "centre_eV": -3.02, "lower_mark_eV": -5.2, "upper_mark_eV": -0.5}, "In 5s": {"electrons_per_atom": 0.4, "centre_eV": -4.48, "lower_mark_eV": -5.7, "upper_mark_eV": -1.7}, "In 5p": {"electrons_per_atom": 0.5, "centre_eV": -2.71, "lower_mark_eV": -4.6, "upper_mark_eV": -1.2}, "F 2p": {"electrons_per_atom": 5.6, "centre_eV": -1.72, "lower_mark_eV": -4.2, "upper_mark_eV": -0.4}}, "shares_within_0.3_eV_of_the_valence_band_top_percent": {"F 2p": 73, "Cu 3d": 24, "the rest": 3}, "shares_within_0.3_eV_of_the_conduction_band_bottom_percent": {"Cu 3d": 58, "F 2p": 38, "In 5s": 1, "In 5p": 1, "the rest": 3}, "shares_of_the_highest_filled_state_percent": {"F 2p": 71, "Cu 3d": 26, "the rest": 3}, "shares_of_the_lowest_empty_state_percent": {"Cu 3d": 58, "F 2p": 36, "In 5s": 2, "the rest": 3}}, "structure": {"cell": {"a": 5.01, "c": 13.77}, "sites": [["Cu", "3a", 0, 0, 0], ["In", "3b", 0, 0, 0.5], ["F", "18f", 0.0216, 0.3663, 0.7462]], "relaxed_in": "r²SCAN", "starting_structure": "a calculated one, made by putting other elements into a structure from the Materials Project or the Crystallography Open Database and relaxing it with the learned potential PET-OMat"}, "ground_state": {"method": "r²SCAN", "program": "our DFT code", "energy_above_hull_meV_per_atom": 9, "magnetic_order": "antiferromagnetic"}, "notes_on_the_results": {"notes": ["The remaining notes are on the crystal's structure and ground state.", "Without a U, the gap in r²SCAN of a compound with moments on an open d shell can be several times too narrow."]}, "run_times": {"this_property": ["Our DFT code, r²SCAN single point with density of states (16 atoms, 6×6×6 k-mesh, 13×13×13 k-mesh for the density of states, spin-polarised): 29 s on 16 vCPUs (AMD EPYC)."]}}